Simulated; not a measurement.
{"formula": "AgCrSnS4", "space_group": "Imma", "property": "magnetocrystalline anisotropy and orbital moments", "method": {"name": "r²SCAN with spin–orbit coupling, in the projected form, by second variation, without the spins' canting", "program": "dft", "known_error": "On insulators with first-row d³ or high-spin d⁵ ions in our tests, it missed the measured anisotropy by up to 0.35 meV per magnetic atom. On eight of those in the DFT code, second variation missed by up to 0.13 meV, which was half of that crystal's measured value, and gave the wrong sign for one with a tiny anisotropy. r²SCAN has no unique form for spins that can tilt. On 60 random magnets with small cells, in the DFT code but with older PAW data and coarser k-meshes, the spin–orbit part in its multicollinear form, which we trust less, differed from the projected form's by a median of 21%, and had the other sign for 6."}, "notes": ["The anisotropy is for 0 K, and includes the dipolar energy. We haven't tested the orbital moments against measurements.", "An element's sites are numbered as they come in the structure.", "The remaining notes are on the crystal's structure and ground state.", "r²SCAN can choose the wrong magnetic order, or give one to a crystal that really has none."], "caution": "Some of these results are doubtful; see the notes after them.", "values": {"anisotropy_constant_MJ_per_m3": 0.022, "anisotropy_energy_meV_per_magnetic_atom": 0.02, "easy_axis": "a", "hard_axis": "b", "direction_is_clear_of_the_known_error": false, "orbital_moments_μB": {"spins along a": {"Cr": -0.019}, "spins along c": {"Cr": -0.019}}}, "structure": {"cell": {"a": 7.307, "b": 7.547, "c": 10.439}, "sites": [["Ag", "4e", 0, 0.25, 0.6419], ["Cr", "4c", 0.25, 0.25, 0.25], ["Sn", "4a", 0, 0, 0], ["S", "8h", 0, 0.0354, 0.2434], ["S", "8i", 0.2403, 0.25, 0.0166]], "relaxed_in": "r²SCAN", "starting_structure": "a calculated one from the Materials Project"}, "ground_state": {"method": "r²SCAN", "program": "dft", "energy_above_hull_meV_per_atom": 0, "magnetic_order": "antiferromagnetic"}, "notes_on_the_results": {"notes": ["In the calculated order, spins are parallel out to 3.65 Å, and opposed in all of the Cr–Cr pairs at 6.44 Å and in none at 7.31 Å. The real crystal's pattern can be another.", "Spin–orbit coupling is added to the collinear state by second variation. In r²SCAN the spin moments within atomic spheres are Cr ±2.75, S1 ±0.06, S2 ±0.03 μB. Without spin–orbit coupling, and on a rough k-mesh, the gap is about 0.9 eV.", "The easiest direction comes out as a. Spins along c cost 0.0196 meV per magnetic atom more, and along b, the hardest, 0.0311. The barrier between the first two is K = 0.0218 MJ/m³, to within about 0.0006 from the k-points and their smearing. K is less than semilocal functionals usually miss by in an insulator, so which direction is easier isn't settled.", "In meV per magnetic atom, the energy along c less that along a is made of −0.0185 from spin–orbit coupling in second variation and +0.0381 from the dipolar fields between the atoms (without a sample's shape). Half the change in each element's spin–orbit energy is Ag +0.0010, Cr −0.0238, Sn +0.0118, S −0.0074. That splits what two elements cause together equally between them, and would add up to the first part if second order were exact.", "Orbital moments are means over a site's atoms, projected on orthogonalised (Löwdin) atomic orbitals, in second variation, and positive where parallel to the atom's spin.", "The dipolar part is summed over the spin density of the run without spin–orbit coupling. It leaves out each atom's field on itself, taking an atom to be all the points that lie nearest to it. With touching spheres as the atoms, it would be +0.0372 meV per magnetic atom, in place of +0.0381.", "In its projected form, r²SCAN sees the spin density only along the direction that is being tested, so a tilt of the spins away from that direction has no exchange field. Symmetry lets the spins cant when they lie along some of these directions. The projected form leaves out the energy of that canting, which can exceed the whole anisotropy, and reverse its sign. Second variation in the multicollinear form, which includes canting but can also give an ion a false anisotropy, above all one of spin ½, would make the whole energy along c less that along a +0.0216 meV per magnetic atom, in place of +0.0196.", "The finest k-mesh has 288 points, with a smearing of 0.05 eV. The directions are compared by their free energies at that smearing. The PAW data and the cutoff, of 528 eV, are the defaults of the DFT code.", "The remaining notes are on the crystal's structure and ground state.", "Without a U, the gap in r²SCAN of a compound with moments on an open d shell can be several times too narrow."]}, "run_times": {"this_property": ["r²SCAN single point (28 atoms, 36 k-points, spin-polarised): 38 s on 8 vCPUs (Intel Xeon).", "NumPy and SciPy, dipolar sum over the spin density: 28 s on 8 vCPUs (Intel Xeon).", "r²SCAN single point with force-theorem magnetic anisotropy, continued from the converged state, 2 runs (28 atoms, 36 k-points, 288-point k-mesh for the non-self-consistent bands, spin-polarised): 8.0 to 9.8 min each on 8 vCPUs (Intel Xeon).", "Together these used 2.5 vCPU-hours."]}}